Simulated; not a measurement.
{"formula": "H2SO4", "space_group": "P2_1/c", "property": "electric field gradients and quadrupole couplings", "method": {"name": "r²SCAN+rVV10", "program": "dft", "known_error": "In our tests on 74 crystals, 83 quadrupole couplings of various elements lay typically 10% from the measured ones, and within 25% four times in five, though small ones can be far off."}, "notes": ["The gradients are for atoms at rest. Vzz is the tensor's principal value of largest size. A coupling is the size of eQVzz/h, for the isotope's tabulated quadrupole moment Q (Stone, IAEA, INDC(NDS)-0833, 2021). A site's number counts its element's sites in the structure's order.", "Our tests had no ²H. Where water or a CH₃, NH₃ or NH₄ group turns, a measured coupling is an average, and can be far smaller.", "The remaining notes are on the crystal's structure and ground state.", "In a crystal of molecules, the gap in r²SCAN+rVV10 was typically 35 to 45% narrower than by G₀W₀ in our tests."], "caution": "Some of these results are doubtful; see the notes after them.", "structure": {"cell": {"a": 7.626, "b": 4.539, "c": 8.357, "beta": 107.89}, "sites": [["H", "4e", 0.0846, 0.2233, 0.426], ["H", "4e", 0.3804, 0.1757, 0.8122], ["S", "4e", 0.2367, 0.5716, 0.823], ["O", "4e", 0.087, 0.5395, 0.6693], ["O", "4e", 0.1807, 0.0682, 0.4689], ["O", "4e", 0.3059, 0.6405, 0.3761], ["O", "4e", 0.4046, 0.1092, 0.3114]], "relaxed_in": "r²SCAN+rVV10", "starting_structure": "a calculated one from the Materials Project"}, "values": {"sites": {"H1": {"Vzz_1e21_V_per_m2": 2.87, "asymmetry": 0.15, "isotope": "2H", "quadrupole_coupling_size_MHz": 0.198, "highest_NQR_line_MHz": 0.156}, "H2": {"Vzz_1e21_V_per_m2": 3.04, "asymmetry": 0.15, "isotope": "2H", "quadrupole_coupling_size_MHz": 0.21, "highest_NQR_line_MHz": 0.166}, "S": {"Vzz_1e21_V_per_m2": -5.23, "asymmetry": 0.86, "isotope": "33S", "quadrupole_coupling_size_MHz": 8.77, "highest_NQR_line_MHz": 4.89}, "O1": {"Vzz_1e21_V_per_m2": 12.6, "asymmetry": 0.12, "Vzz_axis": "towards a neighbouring S", "isotope": "17O", "quadrupole_coupling_size_MHz": 7.82, "highest_NQR_line_MHz": 2.34}, "O2": {"Vzz_1e21_V_per_m2": 15.2, "asymmetry": 0.81, "Vzz_axis": "at 47° to the line to its nearest atom, an H", "isotope": "17O", "quadrupole_coupling_size_MHz": 9.39, "highest_NQR_line_MHz": 2.56}, "O3": {"Vzz_1e21_V_per_m2": 13.0, "asymmetry": 0.13, "Vzz_axis": "towards a neighbouring S", "isotope": "17O", "quadrupole_coupling_size_MHz": 8.05, "highest_NQR_line_MHz": 2.41}, "O4": {"Vzz_1e21_V_per_m2": 15.2, "asymmetry": 0.91, "Vzz_axis": "at 48° to the line to its nearest atom, an H", "isotope": "17O", "quadrupole_coupling_size_MHz": 9.43, "highest_NQR_line_MHz": 2.53}}}, "ground_state": {"method": "r²SCAN+rVV10", "program": "dft", "energy_above_hull_meV_per_atom": 0, "magnetic_order": "none"}, "notes_on_the_results": {"notes": ["By Löwdin's projections, O2's p orbital along the axis of Vzz holds 1.38 electrons, and the two across it 1.79 each on average; O3's p orbital along the axis of Vzz holds 1.45 electrons, and the two across it 1.76 each on average; O4's p orbital along the axis of Vzz holds 1.38 electrons, and the two across it 1.79 each on average. These counts move charge from anions to cations, so they compare only between sites with like neighbours, and to about 0.03 electron. In our tests such counts followed large changes of a gradient, but not always those of about 10%.", "Where the asymmetry is near 1, Vzz's sign and axis say little."]}, "run_times": {"this_property": ["r²SCAN+rVV10 single point with electric field gradients (28 atoms, 140 k-points): 7 s on 16 vCPUs (Intel Xeon).", "r²SCAN+rVV10 single point (28 atoms, 140 k-points): 9 s on 16 vCPUs (Intel Xeon).", "Together these used 4.3 vCPU-minutes."]}}